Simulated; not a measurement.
{"formula": "IrPt2Zn3", "space_group": "Cmmm", "property": "relaxed structure and formation energy", "method": {"name": "r²SCAN", "program": "our DFT code", "known_error": "On alloys and other crystals with few anions or none in our tests, it missed measured formation enthalpies by 0.05 eV per atom and volumes by 1.5% on average. Its competing phases and elements may have used any of our builds. Put on one zero, their energies agreed within 0.13 meV per atom in nine of ten, but about one magnetic run in fifty ended in another state."}, "notes": ["A learned potential took the relaxation's first steps, and DFT finished it. No distortion of lower symmetry was looked for, except any that an order of spins or orbitals brings, so the crystal may be unstable against one.", "The values with spin–orbit coupling rest on a further run, with no atom moved. All the others leave it out. In our tests on six compounds, our DFT code and VASP differed by 0.01 eV per atom on average in the coupling's effect on the formation energy.", "The hull is built from a list of measured and predicted phases of these elements, in the same method. Most of those were relaxed by a learned potential and then loosely by DFT, which in a few left the potential's cell as it was.", "In our tests the cohesive energies of 22 transition metals missed by 0.4 eV per atom on average, and a compound carries its elements' errors in proportion.", "The states at the Fermi level are averaged over about 0.1 eV.", "A label such as Pt1 counts that element's sites, in the structure's order.", "The formation energy is relative to fcc Ir, fcc Pt and hcp Zn.", "Our list of phases has no other structure of this formula, so none was compared."], "structure": {"cell": {"a": 4.28, "b": 12.84, "c": 6.055}, "sites": [["Ir", "4i", 0, 0.3339, 0], ["Pt", "2a", 0, 0, 0], ["Pt", "2d", 0, 0, 0.5], ["Pt", "4j", 0, 0.3348, 0.5], ["Zn", "4l", 0, 0.5, 0.2452], ["Zn", "8n", 0, 0.1681, 0.2453]], "relaxed_in": "r²SCAN", "before_relaxation": {"source": "a calculated one from the Alexandria database", "space_group": "Cmmm", "cell": {"a": 4.337, "b": 13.02, "c": 6.096}, "sites": [["Ir", "4i", 0, 0.3338, 0], ["Pt", "2a", 0, 0, 0], ["Pt", "2d", 0, 0, 0.5], ["Pt", "4j", 0, 0.335, 0.5], ["Zn", "4l", 0, 0.5, 0.2456], ["Zn", "8n", 0, 0.1682, 0.2458]]}}, "values": {"formation_energy_eV_per_atom": -0.489, "energy_above_hull_meV_per_atom": 13, "cohesive_energy_eV_per_atom": 4.31, "band_gap_eV": 0.0, "states_at_fermi_level_per_eV_per_atom": 0.16, "unenhanced_sommerfeld_coefficient_mJ_per_K2_per_mol_of_atoms": 0.38, "density_g_per_cm3": 15.54, "volume_Å3_per_atom": 13.87, "magnetic_order": "none", "formation_energy_with_spin_orbit_eV_per_atom": -0.46, "band_gap_with_spin_orbit_eV": 0.0, "states_at_fermi_level_with_spin_orbit_per_eV_per_atom": 0.16, "dimensions_of_bonding": 3, "is_polar": false, "nearest_neighbours_Å": {"Ir–Zn": 2.6, "Pt–Zn": 2.6}, "neighbours": {"Ir": "8 Zn (4 at 2.60 and 4 at 2.61 Å), 4 Pt (2 at 3.02 and 2 at 3.03 Å) and 2 Ir at 3.04 Å", "Pt1": "8 Zn (4 at 2.60 and 4 at 2.62 Å), 4 Ir at 3.02 Å and 2 Pt at 3.03 Å", "Pt2": "8 Zn (4 at 2.64 and 4 at 2.65 Å) and 6 Pt (4 at 3.01 and 2 at 3.03 Å)", "Pt3": "8 Zn (2 at 2.62 and 6 at 2.64 Å), 4 Pt (2 at 3.01 and 2 at 3.05 Å) and 2 Ir at 3.03 Å", "Zn1": "2 Ir at 2.60 Å, 6 Pt (2 at 2.60, 2 at 2.62 and 2 at 2.64 Å) and 6 Zn (1 at 2.97, 4 at 3.04 and 1 at 3.09 Å)", "Zn2": "3 Ir (1 at 2.60 and 2 at 2.61 Å), 5 Pt (1 at 2.62, 3 at 2.64 and 1 at 2.65 Å) and 6 Zn at 2.97 to 3.08 Å"}, "lowest_mixture_of_other_formulas": [{"formula": "PtZn", "space_group": "P4/mmm", "share_of_atoms": 0.667, "formation_energy_eV_per_atom": -0.632, "structure_is_from": "the Materials Project"}, {"formula": "IrZn", "space_group": "C2/m", "share_of_atoms": 0.333, "formation_energy_eV_per_atom": -0.24, "structure_is_from": "OQMD"}], "energy_above_that_mixture_meV_per_atom": 13}, "notes_on_the_results": {"notes": ["No lower state came from starting with parallel spins."]}, "run_times": {"relaxation_and_ground_state": ["The learned potential PET-MAD, first guess at the structure, which DFT may not use (12 atoms): 14 s on 4 vCPUs (AMD EPYC).", "Our DFT code, r²SCAN single point, 5 runs (12 atoms): from 13 s (72 k-points, spin-polarised) to 33 s (540 k-points) on 4 vCPUs (Intel Xeon), summing to 1.7 min.", "Our DFT code, r²SCAN relaxation (12 atoms, 216 k-points, 5 steps): 8 s on 16 vCPUs (AMD EPYC).", "Our DFT code, r²SCAN single point with band energies (12 atoms, 270 k-points, bands at 238 k-points): 17 s on 16 vCPUs (Intel Xeon).", "Our DFT code, r²SCAN single point with density of states (12 atoms, 144 k-points, 1,152-point k-mesh for the density of states): 12 s on 16 vCPUs (AMD EPYC).", "Our DFT code, r²SCAN+SOC single point with density of states (12 atoms, 144 k-points, 1,152-point k-mesh for the density of states): 37 s on 16 vCPUs (AMD EPYC).", "Together these used 28 vCPU-minutes."]}}